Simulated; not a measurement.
{"formula": "CeAlSi2", "space_group": "P-3m1", "property": "magnetic moments under pressure", "method": {"name": "r²SCAN, from cells of slightly less and more volume with the shape and atoms relaxed, at 0 K", "program": "dft", "known_error": "In our tests of r²SCAN on three strongly magnetic metals, the net moment's fall with pressure was within 12% of the measured one in two of them, but three times too small in YFe₂, and in 29 crystals whose d ln m/d ln V was 1 or more, another meta-GGA found no magnetic order in half, and typically differed by a factor of two in the rest."}, "notes": ["The remaining notes are on the crystal's structure and ground state.", "r²SCAN leaves the 4f electron of trivalent Ce at the Fermi level, which can make an insulator a metal. A partly filled 4f shell has several states in r²SCAN, and a calculation can end in one that is up to 0.1 eV per atom above the lowest.", "r²SCAN can give a metal moments that are too large, or that the real one lacks, and can choose the wrong order."], "caution": "Some of these results are doubtful; see the notes after them.", "values": {"log_moment_slope_with_log_volume": null, "hydrostatic_bulk_modulus_GPa": null}, "structure": {"cell": {"a": 4.146, "c": 11.201}, "sites": [["Ce", "2c", 0, 0, 0.1811], ["Al", "2d", "1/3", "2/3", 0.4169], ["Si", "2d", "1/3", "2/3", 0.0065], ["Si", "2d", "1/3", "2/3", 0.6451]], "relaxed_in": "r²SCAN", "starting_structure": "a calculated one from the Materials Project"}, "ground_state": {"method": "r²SCAN", "program": "dft", "energy_above_hull_meV_per_atom": 0, "magnetic_order": "antiferromagnetic", "kind_of_order_is_decided_in_this_method": false}, "notes_on_the_results": {"notes": ["Under pressure the cell's shape doesn't follow smoothly, so the numbers that follow may be far off, and don't count as results. With 2% less and more volume (steps of 0.02 in ln V), and the shape and atoms relaxed, in the same magnetic order, the pressure changes by +1.61 and −1.44 GPa, which is a bulk modulus of 76.3 GPa. Each 1% of volume changes a by 0.32% and c by 0.37%. The integral of the spin density's size, which is 0.27 μB per atom, changes by −1.84% when squeezed and by +1.84% when stretched, so d ln m/d ln V is 0.92.", "Its elastic constants didn't settle whether the structure is mechanically stable, and these results are for it with its symmetry kept.", "The remaining notes are on the crystal's structure and ground state.", "The magnetic order is undecided, since the lowest states are too close to rank with confidence.", "A distortion to a lower symmetry strains the crystal by up to 0.3% and shifts atoms by up to 0.01 Å, which is averaged out in the structure that is given."]}, "run_times": {"this_property": ["r²SCAN relaxation in a fixed cell, with its SCF unconverged, 7 runs (16 atoms, 270 k-points, spin-polarised): 5.2 to 6.8 min each on 16 vCPUs (AMD EPYC), summing to 43 min.", "r²SCAN relaxation in a fixed cell, 7 runs (16 atoms, 270 k-points, spin-polarised): from 14 min (4 steps) to 22 min (5 steps) on 32 vCPUs (AMD EPYC), summing to 2.0 h.", "r²SCAN relaxation in a fixed cell, 2 runs (16 atoms, 270 k-points, spin-polarised): 9.1 min (4 steps) and 9.3 min (5 steps) on 16 vCPUs (AMD EPYC).", "Together these used 81 vCPU-hours."]}}